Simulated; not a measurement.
{"formula": "UNiAl", "space_group": "P-62m", "property": "a calculation that gave no result", "of": {"calculation": "a slab", "settings": {"faces": 3, "most_electrons": 2100, "hybrid_electrons": 1200, "states": true, "thickness": 12, "hybrid": false}, "face": "(0 0 0 1)"}, "method": {"name": "a slab, for the crystal as relaxed in r²SCAN", "program": "dft"}, "notes": ["The remaining notes are on the crystal's structure and ground state.", "A partly filled 5f shell has several states in r²SCAN, and a calculation can end in one that is up to 0.1 eV per atom above the lowest, with another gap and another ranking of the magnetic orders. In our tests, r²SCAN's volumes for metals with moments on uranium ran from 4% too small to 7% too large.", "DFT can miss strong correlation in the 5f bands of uranium, so the real states at the Fermi level may be quite different.", "r²SCAN can give a metal moments that are too large, or that the real one lacks, and can choose the wrong order."], "caution": "Some of these results are doubtful; see the notes after them.", "structure": {"cell": {"a": 6.767, "c": 3.985}, "sites": [["U", "3f", 0.4289, 0, 0], ["Ni", "1a", 0, 0, 0], ["Ni", "2d", "1/3", "2/3", 0.5], ["Al", "3g", 0.7688, 0, 0.5]], "relaxed_in": "r²SCAN", "starting_structure": "a calculated one from the Materials Project"}, "ground_state": {"method": "r²SCAN", "program": "dft", "energy_above_hull_meV_per_atom": 77, "magnetic_order": "antiferromagnetic"}, "notes_on_the_results": {"notes": ["Those differ slightly, which adds to the error of any difference between the runs, and can by itself fail a check.", "The slab of (0 0 0 1) gave no values. A run needed more time or memory than it was given.", "The remaining notes are on the crystal's structure and ground state.", "The ground state's moments on uranium are the spins alone, without the orbital moments that spin–orbit coupling brings. The real moments on uranium, and their order, may be quite different, and in many such metals they vanish.", "In its magnetic order, a distortion strains the crystal by up to 0.2% and shifts atoms by up to 0.01 Å, which is averaged out in the structure that is given.", "Spin–orbit coupling takes the ground state's density of states at the Fermi level from 0.52 to 0.71 per eV per atom. So large a change may come from a sharp peak, and is then unreliable."]}, "run_times": {"this_calculation": ["The learned potential PET-OMat, first guess at the structure, which DFT may not use (18 atoms): 10 s on 4 vCPUs (AMD EPYC).", "The learned potential PET-OMat, screening and relaxations of candidate slabs, 4 runs: from 37 s (at most 96 atoms, 1 face) to 2.8 min (at most 96 atoms, 9 faces) on 16 vCPUs (AMD EPYC), summing to 6.3 min.", "r²SCAN relaxation in a fixed cell, with its SCF unconverged, 3 runs (spin-polarised, cell with vacuum): from 22 min (36 atoms, 25 k-points) to 1.9 h (54 atoms, 24 k-points) on 16 vCPUs (Intel Xeon), summing to 3.2 h.", "r²SCAN relaxation in a fixed cell (36 atoms, 25 k-points, spin-polarised, cell with vacuum, 9 steps): 4.6 h on 32 vCPUs (Intel Xeon).", "r²SCAN single point, 5 runs (spin-polarised): from 4.4 min (18 atoms, 637 k-points) to 9.4 min (36 atoms, 49 k-points, cell with vacuum) on 16 vCPUs (Intel Xeon), summing to 32 min.", "r²SCAN relaxation in a fixed cell, 2 runs (36 atoms, 25 k-points, spin-polarised, cell with vacuum): 3.4 min (6 steps) and 14 min (5 steps) on 16 vCPUs.", "r²SCAN relaxation in a fixed cell, out of memory (54 atoms, 24 k-points, spin-polarised, cell with vacuum): 6 s on 32 vCPUs (Intel Xeon).", "Together these used 211 vCPU-hours."]}}